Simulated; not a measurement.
{"series": "Ni adatoms on Si(111), with different endings", "what_changes": "the surface's ending", "about": "These values are gathered from the members' own records, and the series may have further members that aren't given here. A pair of members is compared in the methods that have both. The methods disagree on it if two put it in opposite orders, each by more than any stated margin, and it's otherwise too close to tell if one is within that margin. Signs are counted likewise. A percentage is null where the mean size is within the margin. Agreement between methods doesn't show that they're right.", "quantities": [{"quantity": "adsorption energy, in eV", "methods_and_checks": ["Plane-wave PAW in the DFT code. Sites and paths were searched on a learned potential that was corrected to each member's first method, and were converged in every semilocal one, while any hybrid's values are single points. An adsorption energy is from the clean slab and the free atom, and is negative where the atom binds. Against 26 measured adsorption energies of metal atoms, nearly all on metals, r²SCAN+rVV10's median error is 26% (0.53 eV; always guessing the measured median gives 15%), and it binds too strongly in 21. That misses our mark of 10%."], "members": [{"member": "Si(111), with one Cl on each top Si atom", "note": "Its own record lists a doubt, and the adatom is only metastable on the surface.", "r²SCAN+rVV10": -4.033, "rev-vdW-DF2": -4.051, "PBEsol": -4.942, "HSE06+D3(BJ)": -3.168}, {"member": "Si(111), with one F on each top Si atom", "note": "Its own record lists a doubt.", "r²SCAN+rVV10": -4.084, "rev-vdW-DF2": -4.086, "PBEsol": -4.99, "HSE06+D3(BJ)": -3.167}, {"member": "Si(111), with one H on each top Si atom", "note": "Its own record lists a doubt, and the adatom is only metastable on the surface. The search's lowest site opens no bond of the surface's caps. A separate start, with the atom inside one of the surface's bonds to H, ended with one Si–H bond open, 2.51 eV higher in r²SCAN+rVV10. That is only a local minimum, and other such structures, which can be far lower, weren't sought.", "r²SCAN+rVV10": -3.969, "rev-vdW-DF2": -4.002, "PBEsol": -4.909, "HSE06+D3(BJ)": -3.102}], "agreement": {"margin": 0.02, "all methods": {"on_each_member's_sign": {"agree": 3, "disagree": 0}, "on_each_pair's_order": {"agree": 2, "disagree": 0, "too_close_to_tell": 1}}, "rev-vdW-DF2 against r²SCAN+rVV10": {"on_each_member's_sign": {"agree": 3, "disagree": 0}, "on_each_pair's_order": {"agree": 3, "disagree": 0}, "mean_difference": -0.0177, "mean_absolute_difference_as_percent_of_the_mean_size": 0.4, "mean_absolute_difference_in_changes_between_members_as_percent_of_their_mean_size": 27.0}, "PBEsol against r²SCAN+rVV10": {"on_each_member's_sign": {"agree": 3, "disagree": 0}, "on_each_pair's_order": {"agree": 3, "disagree": 0}, "mean_difference": -0.918, "mean_absolute_difference_as_percent_of_the_mean_size": 22.8, "mean_absolute_difference_in_changes_between_members_as_percent_of_their_mean_size": 29.6}, "HSE06+D3(BJ) against r²SCAN+rVV10": {"on_each_member's_sign": {"agree": 3, "disagree": 0}, "on_each_pair's_order": {"agree": 2, "disagree": 0, "too_close_to_tell": 1}, "mean_difference": 0.883, "mean_absolute_difference_as_percent_of_the_mean_size": 21.9, "mean_absolute_difference_in_changes_between_members_as_percent_of_their_mean_size": 45.2}}}, {"quantity": "barrier for hopping, in the easiest direction, in eV", "methods_and_checks": ["Plane-wave PAW in the DFT code. Sites and paths were searched on a learned potential that was corrected to each member's first method, and were converged in every semilocal one, while any hybrid's values are single points. A barrier for hopping is the highest saddle on the lowest route that was found from the adatom's lowest site to a copy of it, less that site's energy. On flat faces, mostly of metals, r²SCAN+rVV10's barriers have a median error of 26% against 87 measurements, which misses our mark of 20%. Only 9 of them weren't on metals."], "members": [{"member": "Si(111), with one F on each top Si atom", "note": "Its own record lists a doubt.", "r²SCAN+rVV10": 0.24, "rev-vdW-DF2": 0.179, "PBEsol": 0.146, "HSE06": 0.24}, {"member": "Si(111), with one H on each top Si atom", "note": "Its own record lists a doubt, and the adatom is only metastable on the surface. The search's lowest site opens no bond of the surface's caps. A separate start, with the atom inside one of the surface's bonds to H, ended with one Si–H bond open, 2.51 eV higher in r²SCAN+rVV10. That is only a local minimum, and other such structures, which can be far lower, weren't sought.", "rev-vdW-DF2": 0.108, "PBEsol": 0.081}], "agreement": {"margin": 0.02, "all methods": {"on_each_member's_sign": {"agree": 2, "disagree": 0}, "on_each_pair's_order": {"agree": 1, "disagree": 0}}, "PBEsol against rev-vdW-DF2": {"on_each_member's_sign": {"agree": 2, "disagree": 0}, "on_each_pair's_order": {"agree": 1, "disagree": 0}, "mean_difference": -0.03, "mean_absolute_difference_as_percent_of_the_mean_size": 20.9, "mean_absolute_difference_in_changes_between_members_as_percent_of_their_mean_size": 8.5}}}]}